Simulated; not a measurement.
{"formula": "Cr5Se6S2", "space_group": "P-3m1", "property": "magnetic ground state among collinear orders", "method": {"name": "r²SCAN", "program": "dft", "known_error": "On metals of V to Ni other than oxides and halides in our tests, it told rightly whether a magnet has a net moment or is an antiferromagnet in 82 of 96, made strong magnets' net moments 14% too large on average, and gave moments to 13 of 22 that have no magnetic order. Its competing phases and elements may have used any of our builds. Put on one zero, their energies agreed within 0.13 meV per atom in nine of ten, but about one magnetic run in fifty ended in another state."}, "notes": ["The moments are spins alone, and a site's is that within a sphere whose radius is about 0.4 of its atom's shortest bond.", "A label such as Cr1 counts that element's sites, in the structure's order.", "The polarisation is averaged over about 0.1 eV.", "Moments that are too large can reverse the polarisation's sign, as they do in iron.", "In our tests r²SCAN made most magnetic metals' net moments too large, a few by over half. A weak moment can be several times too large, and even a large one may not be real.", "Without a U, r²SCAN can turn an insulating sulfide or selenide with moments into a metal, as r²SCAN did GaV₄S₈ in our tests, though most such metals had no gap in HSE06 either.", "r²SCAN's large moments on Cr made several metals' volumes over 5% too large in our tests."], "caution": "Some of these results are doubtful; see the notes after them.", "structure": {"cell": {"a": 7.212, "c": 5.735}, "sites": [["Cr", "1a", 0, 0, 0], ["Cr", "1b", 0, 0, 0.5], ["Cr", "3e", 0.5, 0, 0], ["Se", "6i", 0.1667, 0.8333, 0.2515], ["S", "2d", "1/3", "2/3", 0.7999]], "relaxed_in": "r²SCAN", "starting_structure": "a calculated one, made by putting other elements into a structure from the Materials Project or the Crystallography Open Database and relaxing it with the learned potential PET-OMat"}, "values": {"magnetic_order": "ferrimagnetic", "kind_of_order_is_decided_in_this_method": true, "net_moment_μB_per_formula_unit": 8.12, "magnetisation_T": 0.37, "site_moments_μB": {"Cr1": 2.8, "Cr2": -2.7, "Cr3": 2.74, "Se": -0.12, "S": -0.1}, "spin_polarisation_at_fermi_level_percent": 74, "list_of_orders": [{"order": "the ground state's order (spins opposed in all of the Cr1–Cr2 pairs at 2.98 Å, none of the Cr1–Cr3 pairs at 3.57 Å and all of the Cr2–Cr3 pairs at 4.65 Å)", "energy_meV_per_magnetic_atom": -1.7}, {"order": "parallel spins", "energy_meV_per_magnetic_atom": 0}, {"order": "spins opposed in all of the Cr1–Cr2 pairs at 2.98 Å, all of the Cr1–Cr3 pairs at 3.57 Å and none of the Cr2–Cr3 pairs at 4.65 Å", "energy_meV_per_magnetic_atom": 5.0}]}, "ground_state": {"method": "r²SCAN", "program": "dft", "energy_above_hull_meV_per_atom": 41}, "notes_on_the_results": {"notes": ["By their coarse meshes of k-points, the list's energies can be several meV off.", "Spins are opposed in all of the Cr1–Cr2 pairs at 2.87 Å and in none of the Cr1–Cr3 pairs at 3.61 Å.", "This is the lowest state found from 12 collinear starts. The list's distances and energies, per Cr, are from rougher runs with fewer k-points, on the structure relaxed from parallel spins. With the two compared states relaxed and with the full k-points, this state lies 12.3 meV per Cr below parallel spins. The list leaves out further states, from +11.8 up.", "By our own fit to the orders' energies, the couplings compete. So a non-collinear order, which this search leaves out, may be lower.", "This order ends lower than in the list, after a relaxation that strains the crystal by up to 3.7%."]}}